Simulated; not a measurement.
{"formula": "MgF2", "space_group": "P4_2/mnm", "property": "the optical frequencies, with the atoms that move in each", "method": {"name": "lattice dynamics at Γ, starting from the crystal as relaxed in BLYP", "program": "our DFT code", "run_in": "BLYP", "as_run": ["Our DFT code calculated the vibrations at Γ by perturbation theory in BLYP, for the relaxed crystal."], "in_general": "The harmonic frequencies at the zone centre of the primitive cell are calculated in the ground state's own method and magnetic order, for a metal or an insulator. They leave out the longitudinal shift, anharmonicity and the rest of the zone, so they can't show that a crystal is stable. Against 15 or more crystals' measurements, r²SCAN's and HSE06's highest frequency was typically 2 or 3% off, more if soft. Our DFT code gives the force constants, or VASP the forces on displaced atoms, from which our own scripts take them. The scripts impose the crystal's symmetry and the acoustic sum rule, and find the modes."}, "notes": ["Our DFT code calculated the vibrations at Γ by perturbation theory in BLYP, for the relaxed crystal."], "values": {"lowest_optical_vibration_at_Γ_in_cm⁻¹": 98, "highest_vibration_at_Γ_without_the_longitudinal_shift_in_cm⁻¹": 484}, "structure": {"cell": {"a": 4.719, "c": 3.1}, "sites": [["Mg", "2a", 0, 0, 0], ["F", "4f", 0.3036, 0.3036, 0]], "relaxed_in": "BLYP", "starting_structure": "a measured one from the Crystallography Open Database"}, "notes_on_the_results": {"notes": ["Optical vibrations at Γ in cm⁻¹, each with the element that has the largest share of its kinetic energy: 98 (100% F), 201 (59% Mg), 241 (×2, 69% F), 268 (×2, 100% F), 292 (100% F), 364 (61% Mg), 371 (100% F), 373 (×2, 81% Mg), 386 (59% F), 416 (×2, 51% F), 484 (100% F). In a polar crystal these are the transverse frequencies.", "Each element's frequency in cm⁻¹, if one of its atoms moved in every primitive cell, all in step, with the other atoms held, as a root mean square over sites and directions: Mg 316 and F 299. That leaves out the forces between an atom and its own copies, the nearest 3.1 Å away, so an atom that moved alone could be far faster. The root mean square of all the frequencies at Γ, with the three acoustic ones as zero, is 305 cm⁻¹."]}, "run_times": {"this_calculation": ["Our DFT code, BLYP DFPT Γ-point phonons with their ground state (6 atoms, 128 k-points): 12 s on 4 vCPUs (Intel Xeon)."]}}